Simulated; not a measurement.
{"formula": "Rb2Pa2Te5", "space_group": "Cmce", "property": "magnetic ground state among collinear orders", "method": {"name": "r²SCAN+rVV10", "program": "dft", "known_error": "On compounds of Ce, Yb and the actinides in our tests, it told rightly whether a magnet has a net moment or is an antiferromagnet in 29 of 41, and gave moments to 30 of 43 that have no magnetic order. Its competing phases and elements may have used any of our builds. Put on one zero, their energies agreed within 0.13 meV per atom in nine of ten, but about one magnetic run in fifty ended in another state."}, "notes": ["The moments are spins alone, and a site's is that within a sphere whose radius is about 0.4 of its atom's shortest bond.", "A label such as Te1 counts that element's sites, in the structure's order.", "The values with spin–orbit coupling rest on a further run, with no atom moved and the spins started along c. All the others leave it out.", "Few compounds of Pa have been made, so a missing competing phase is likelier than usual.", "A partly filled 5f shell has several states in r²SCAN, and a calculation can end in one that is up to 0.1 eV per atom above the lowest, with another gap and another ranking of the magnetic orders.", "The moments on protactinium are the spins alone, without the orbital moment, which opposes the spin and is usually as large or larger. The real moments on protactinium, and their order, may be quite different, or they may vanish.", "The ground state's two gaps alone don't show whether spin–orbit coupling has inverted the bands."], "caution": "Some of these results are doubtful; see the notes after them.", "structure": {"cell": {"a": 17.576, "b": 8.554, "c": 8.507}, "sites": [["Rb", "8d", 0.2059, 0, 0], ["Pa", "8f", 0, 0.1458, 0.3414], ["Te", "4a", 0, 0, 0], ["Te", "16g", 0.1134, 0.1492, 0.6464]], "relaxed_in": "r²SCAN+rVV10", "starting_structure": "a calculated one from the Alexandria database"}, "values": {"magnetic_order": "ferromagnetic", "kind_of_order_is_decided_in_this_method": false, "net_moment_μB_per_formula_unit": 2.0, "magnetisation_T": 0.073, "site_moments_μB": {"Pa": 0.98, "Te1": -0.07, "Te2": -0.05}, "with_spin_orbit": {"sizes_of_spin_moments_μB": {"Pa": 0.88}, "net_spin_moment_μB_per_formula_unit": 1.86}, "without_it_on_the_same_k_points": {"sizes_of_spin_moments_μB": {"Pa": 0.98}, "net_spin_moment_μB_per_formula_unit": 2.0}, "list_of_orders": [{"order": "spins opposed in none of the Pa–Pa pairs at 3.67 Å, none at 4.55 Å, none at 6.32 Å, none at 6.63 Å and all at 8.92 Å", "energy_meV_per_magnetic_atom": 0.0}, {"order": "parallel spins", "energy_meV_per_magnetic_atom": 0}, {"order": "spins opposed in none of the Pa–Pa pairs at 3.67 Å, half at 4.55 Å, all at 6.32 Å, all at 6.63 Å and half at 8.92 Å", "energy_meV_per_magnetic_atom": 1.2}, {"order": "spins opposed in none of the Pa–Pa pairs at 3.67 Å, all at 4.55 Å, none at 6.32 Å, none at 6.63 Å and all at 8.92 Å", "energy_meV_per_magnetic_atom": 6.1}]}, "ground_state": {"method": "r²SCAN+rVV10", "program": "dft", "energy_above_hull_meV_per_atom": 0}, "notes_on_the_results": {"notes": ["By their coarse meshes of k-points, the list's energies can be several meV off.", "The magnetic order is undecided, since the lowest states are too close to rank with confidence. One of them has opposed spins and no net moment, and the values are for another. The pairs that Te bridges at over 140° are Pa–Te–Pa at 6.32 Å (180°) and 6.63 Å (180°).", "This is the lowest state found from 13 collinear starts. The list's distances and energies, per Pa, are from rougher runs with fewer k-points, on the structure relaxed from parallel spins. With the full k-points, and relaxed only where that promised a gain, the best other state lies within 0.1 meV per Pa of it. The list leaves out further states, from +6.1 up.", "In r²SCAN+rVV10, a gap as narrow as this crystal's is often half the real one, or less."]}}